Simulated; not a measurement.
{"material": "amorphous Sn₅₈Ge₂₈In₁₄ oxide", "nominal_atomic_percent": {"Ge": 9.56, "In": 4.78, "O": 65.87, "Sn": 19.8}, "how_its_cells_were_made": "The learned potential PET-MAD-S 1.6 cooled 6 melts of about 101 atoms (starting temperature 3200 to 4000 K) at 71 to 89 K/ps, with its pressure corrected to DFT's, to 45% of their starting temperature, and then to 300 K in a few ps. VASP, in r²SCAN+rVV10 without spin, then relaxed each glass's atoms and volume at 0 K. Springs kept the hot anions from pairing. So fast a quench leaves more disorder than a real glass has, and the composition may really crystallise or unmix.", "cells": 6, "density": {"method": "The volume that VASP's r²SCAN+rVV10 gave after the learned potential's quench.", "known_error": "It was 4% from the measured density (root mean square) in 45 oxide glasses and dense films.", "g_per_cm3": 6.0}, "thermal_conductivity": {"method": "Calculated by the harmonic theory of Allen and Feldman, in r²SCAN+rVV10 without spin, by our plane-wave PAW DFT code. That relaxed each cell's atoms again at its volume, to 0.003 eV/Å, and found its force constants by perturbation theory, at 500 eV and Γ. They were interpolated to 4×4×4 wavevectors, with the long-ranged forces of the Born charges. A mode's diffusivity sums its couplings to the others by the heat flux, and we gave that sum's delta function a Gaussian's standard deviation of 1.1 meV, which is four spacings of the lower half of the modes. The modes have Bose–Einstein statistics, and the structure is frozen at every temperature. Anharmonicity, the long free paths of sound waves, any electrons' heat and a film's interfaces are left out.", "known_error": "It usually reads low, and it failed its check on films. For about 55 bulk oxide glasses at room temperature, it gave a median 0.8 of the measured value, and 0.65 to 1.1 for eight in ten. About a quarter of those were measured as diffusivities, which we multiplied by our own heat capacities. For 19 oxide and nitride films the median was 0.8 too, but that range was 0.5 to 1.6, and it predicted the changes between one laboratory's films no better than assuming none. In–Zn and In–Ga–Zn oxides read 0.45 to 0.75, and no oxide of Hf or Zr could be checked. Other temperatures are nearly unchecked, and the cold values can be much lower still, as Si₃N₄'s was at 100 K.", "numerical_tests": "In tests on three to fourteen oxide cells each, other k-points, a higher cutoff or HSE06 moved the value at 300 K by under 2%. Twice the atoms moved Al₂O₃'s by 2%, and SiO₂'s by −1 ± 8%. VASP's force constants, with our own sum, agreed within 3% in two cells.", "cautions": ["Some of these results are doubtful; see the notes after them."], "at_300_k_w_per_m_k": 0.719, "its_standard_error_over_the_cells": 0.01, "by_cell_at_300_k_w_per_m_k": {"1": 0.692, "2": 0.736, "3": 0.751, "4": 0.68, "5": 0.705, "6": 0.749}, "thermal_diffusivity_at_300_k_mm2_per_s": 0.301, "by_temperature_w_per_m_k": {"100 K": 0.399, "150 K": 0.527, "200 K": 0.614, "250 K": 0.676, "300 K": 0.719, "400 K": 0.773, "500 K": 0.803, "600 K": 0.821}, "notes_on_the_results": {"cautions": ["In cell 6, some interpolated modes away from Γ are imaginary, and are left out."]}}, "minimum_thermal_conductivity": {"method": "Cahill and Pohl's formula, for comparison, with the speeds of sound from Voigt's averages of VASP's r²SCAN+rVV10 elastic constants. For those a learned potential proposed how the ions follow a strain.", "known_error": "For about 75 oxides and nitrides, the value at 300 K was a median 1.0 times the measured one, and 0.7 to 1.6 for eight in ten. Such cells' Young's moduli average about a fifth under the measured ones, so the speeds are probably a tenth low.", "longitudinal_and_transverse_speeds_km_per_s": [4.89, 2.61], "at_300_k_w_per_m_k": 0.92, "at_high_temperature_w_per_m_k": 1.0}, "thermodynamics": {"method": "Our harmonic sums over the same r²SCAN+rVV10 modes of our DFT code, at constant volume.", "known_error": "They weren't checked against measurements. They leave out anharmonicity, expansion, the glass transition and the configurational entropy.", "heat_capacity_j_per_g_k": {"100 K": 0.167, "150 K": 0.248, "200 K": 0.312, "250 K": 0.361, "300 K": 0.398, "400 K": 0.446, "500 K": 0.474, "600 K": 0.491}, "vibrational_entropy_at_300_k_j_per_k_and_mole_of_atoms": 19.5, "zero_point_energy_mev_per_atom": 71.0}, "vibrations": {"method": "Our sums over the same harmonic r²SCAN+rVV10 modes and Allen–Feldman diffusivities of our DFT code, with the cells pooled. A participation ratio is 1 where all atoms share a mode's energy equally.", "known_error": "They weren't checked against measurements. In four cells of various glasses, VASP's wavenumbers agreed within about 5 cm⁻¹ (root mean square). So small a cell describes the lowest band poorly, and overstates a localised mode's participation ratio.", "columns": ["per cent of the modes", "their mean diffusivity in mm²/s", "per cent of the conductivity at 300 K", "their mean participation ratio at Γ", "per cent of the infrared intensity at Γ, by the Born charges of every cell"], "by_wavenumber_per_cm": {"0 to 100": [8.7, 0.573, 22.2, 0.25, 1.1], "100 to 200": [19.1, 0.393, 32.4, 0.35, 5.7], "200 to 300": [17.5, 0.277, 19.4, 0.39, 13.0], "300 to 400": [11.6, 0.189, 7.9, 0.29, 13.6], "400 to 500": [11.3, 0.197, 6.9, 0.24, 19.6], "500 to 600": [10.5, 0.215, 5.9, 0.23, 17.9], "600 to 700": [8.6, 0.176, 3.2, 0.17, 12.7], "700 to 800": [7.7, 0.127, 1.7, 0.12, 9.6], "800 to 900": [4.4, 0.075, 0.4, 0.06, 5.7], "900 to 1000": [0.5, 0.023, 0.0, 0.02, 1.0], "1000 to 1100": [0.1, 0.008, 0.0, 0.01, 0.1]}}, "dielectric_response": {"method": "Perturbation theory in r²SCAN+rVV10 by our DFT code, on a shifted 2×2×2 mesh, with the ions' part from the harmonic modes at Γ. One soft mode can dominate that part in a cell, so these are medians over every cell.", "known_error": "These weren't themselves checked against measurements. In 356 oxide cells both constants were a median 2% above those of a method in VASP, whose static constant erred by about 25% against measured oxides. That one was 1.6 to 1.8 times too high for five of nine films with much La or Zr, and only 0.4 to 0.6 of the four highest measured constants, those of Nb₂O₅, SrTa₂O₆, LaLuO₃ and a bismuth borate.", "electronic_dielectric_constant": 3.98, "static_dielectric_constant": 14.2, "mean_born_charges_e": {"Ge": 3.57, "In": 3.41, "O": -1.99, "Sn": 4.07}}, "run_times": ["r²SCAN+rVV10 relaxation, perturbation theory with a field and Allen–Feldman sums in our DFT code, 6 runs (100 to 102 atoms): 611 to 949 s each on 16 vCPUs (AMD EPYC)."]}